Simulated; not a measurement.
{"formula": "Rb2Mg2HF5", "space_group": "P4/mmm", "property": "refractive index and optical absorption", "method": {"name": "r²SCAN by independent particles, moved to HSE06's gap, without excitons, local fields, phonons or spin–orbit coupling", "program": "dft", "known_error": "In our tests on 54 crystals with direct gaps over 1.2 eV, it missed the refractive index measured below the gap by 3% on average, while Abbe numbers were about a quarter too high, and absorption near the edge was often only half the measured."}, "notes": ["The onsets rest on HSE06's gap, which is too narrow in such halides, and leave out excitons, which lower a real edge and so take back part of that error. In our tests on five, that gap lay from 1.5 eV under the measured edge of absorption to 0.3 above it.", "The remaining notes are on the crystal's structure and ground state.", "The gap of a halide in r²SCAN is typically 25 to 35% too narrow, by our tests."], "structure": {"cell": {"a": 5.753, "c": 4.063}, "sites": [["Rb", "2e", 0, 0.5, 0.5], ["Mg", "1a", 0, 0, 0], ["Mg", "1c", 0.5, 0.5, 0], ["H", "1b", 0, 0, 0.5], ["F", "1d", 0.5, 0.5, 0.5], ["F", "4j", 0.2503, 0.2503, 0]], "relaxed_in": "r²SCAN", "starting_structure": "a calculated one, made by putting other elements into a structure from the Materials Project or the Crystallography Open Database and relaxing it with the learned potential PET-OMat"}, "values": {"refractive_index_at_long_wavelengths": 1.51, "electronic_permittivity": 2.27, "refractive_index_at_589_nm": 1.52, "refractive_index_at_589_nm_by_polarisation": {"across c": 1.51, "along c": 1.52}, "birefringence_at_long_wavelengths": 0.011, "birefringence_at_589_nm": 0.012, "abbe_number": 76, "onset_of_direct_absorption_at_1_per_μm_eV": 7.6, "onset_above_band_gap_eV": 0.13, "onset_of_direct_absorption_at_10_per_μm_eV": 7.85, "direct_absorption_at_589_nm_per_μm": 0, "efficiency_of_an_ideal_solar_cell_0.5_μm_thick_by_direct_absorption_percent": 0.0}, "ground_state": {"method": "r²SCAN", "program": "dft", "energy_above_hull_meV_per_atom": 10, "magnetic_order": "none"}, "notes_on_the_results": {"notes": ["Every transition is moved up by 0.76 eV, which makes the least direct gap 7.60 eV, as in HSE06. The band gap in HSE06 is 7.48 eV, and without phonons nothing is absorbed between the two.", "The transition across r²SCAN's least direct gap, at A, is allowed: its Kane energy 2|p|²/m is 2.20 eV, as a mean over polarisations (0.00 across c and 6.6 along c).", "Some polarisation reaches 1 per μm at 7.60 eV, and at 8.04 eV all of them do, a spread of 0.45 eV. By axis, it is first reached at 8.04 eV across c and 7.60 eV along c.", "Up to 15 eV, the mean ε₂, smoothed by 0.1 eV, has peaks of 2.3 at 8.4 eV, 1.9 at 10.8 eV and 1.9 at 12.6 eV."]}, "run_times": {"this_property": ["HSE06 single point with band energies (10 atoms, 54 k-points, bands at 4 k-points): 7 s on 16 vCPUs (Intel Xeon).", "r²SCAN single point with independent-particle optics (10 atoms, 175 k-points, 71 bands, k·p interpolation between the k-points): 40 s on 4 vCPUs (Intel Xeon).", "r²SCAN single point with independent-particle optics (10 atoms, 175 k-points, 1 k-point for the optics, 23 empty bands): 15 s on 4 vCPUs (Intel Xeon).", "Together these used 5.5 vCPU-minutes."]}}